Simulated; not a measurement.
{"formula": "K2Os3WO12", "space_group": "Cm", "property": "magnetic ground state among collinear orders", "method": {"name": "r²SCAN", "program": "dft", "known_error": "On insulators without a U in our tests, it told rightly whether a magnet has a net moment or is an antiferromagnet in 124 of 135, missed measured ordered moments by 0.4 μB on average, and gave an order to 9 of 22 that really have none. Its competing phases and elements may have used any of our builds. Put on one zero, their energies agreed within 0.13 meV per atom in nine of ten, but about one magnetic run in fifty ended in another state."}, "notes": ["The moments are spins alone, and a site's is that within a sphere whose radius is about 0.4 of its atom's shortest bond. That holds only a third to three quarters of a 4d or 5d ion's spin.", "A label such as Os1 counts that element's sites, in the structure's order.", "The values with spin–orbit coupling rest on a further run, with no atom moved and the spins started along c. All the others leave it out.", "The ground state's band edges weren't searched for again with spin–orbit coupling, so its gap with that may be too wide. The ground state's two gaps alone don't show whether spin–orbit coupling has inverted the bands.", "With spin–orbit coupling a gap in r²SCAN is usually too narrow, unless the bands are inverted, so it needn't be nearer the real one than the gap without.", "The magnetic orders were compared without spin–orbit coupling, which is strong on Os, and can change which is lowest."], "caution": "Some of these results are doubtful; see the notes after them.", "values": {"magnetic_order": "antiferromagnetic", "kind_of_order_is_decided_in_this_method": true, "net_moment_μB_per_formula_unit": 0.0, "site_moments_μB": {"Os1": [0.92, -0.92], "Os2": [0.94, -0.94], "O6": [0.15, -0.15], "O8": [0.06, -0.06], "O4": [0.13, -0.13], "O1": [0.14, -0.14], "O7": [0.08, -0.08], "O5": [0.1, -0.1], "O2": [0.19, -0.19]}, "with_spin_orbit": {"sizes_of_spin_moments_μB": {"Os": 0.87, "O": {"from": 0.03, "to": 0.18}}}, "without_it_on_the_same_k_points": {"sizes_of_spin_moments_μB": {"Os": 0.93, "O": {"from": 0.03, "to": 0.19}}}, "list_of_orders": [{"order": "the ground state's order (spins opposed in 1/3 of the Os–Os pairs at 3.58 Å and 2/3 at 6.28 Å)", "energy_meV_per_magnetic_atom": -36}, {"order": "spins opposed in 1/3 of the Os–Os pairs at 3.58 Å and 1/3 at 6.28 Å", "energy_meV_per_magnetic_atom": -31}, {"order": "spins opposed in 2/3 of the Os–Os pairs at 3.58 Å and 2/3 at 6.28 Å", "energy_meV_per_magnetic_atom": -29}, {"order": "spins opposed in 2/3 of the Os–Os pairs at 3.58 Å and 1/3 at 6.28 Å", "energy_meV_per_magnetic_atom": -28}, {"order": "parallel spins (1.1 μB on Os)", "energy_meV_per_magnetic_atom": 0}]}, "structure": {"cell": {"a": 12.389, "b": 7.156, "c": 7.3, "beta": 125.31}, "sites": [["K", "2a", 0, 0, 0], ["K", "2a", 0.2509, 0, 0.7564], ["Os", "2a", 0.5928, 0, 0.4112], ["Os", "4b", 0.3473, 0.2503, 0.4282], ["W", "2a", 0.6015, 0, 0.9182], ["O", "2a", 0.274, 0, 0.3629], ["O", "2a", 0.5289, 0, 0.1076], ["O", "2a", 0.6621, 0, 0.7428], ["O", "2a", 0.9154, 0, 0.503], ["O", "4b", 0.2204, 0.3138, 0.1173], ["O", "4b", 0.2217, 0.3093, 0.4948], ["O", "4b", 0.4696, 0.1872, 0.7468], ["O", "4b", 0.4712, 0.1843, 0.3716]], "relaxed_in": "r²SCAN", "starting_structure": "a calculated one from the Alexandria database"}, "ground_state": {"method": "r²SCAN", "program": "dft", "energy_above_hull_meV_per_atom": 27}, "notes_on_the_results": {"notes": ["By their coarse meshes of k-points, the list's energies can be several meV off.", "The crystal's relaxation began in space group R-3m with 18 atoms in the primitive cell, and didn't keep that symmetry.", "Spins are parallel out to 3.56 Å, and opposed in all of the Os1–Os2 pairs at 3.59 Å. The spins form (100) layers 2.6 Å apart, two up and two down. The pairs that O bridges at over 140° are Os–O–Os at 3.59 Å (146°), all opposed.", "This is the lowest state found from nine collinear starts. The list's distances and energies, per Os, are from rougher runs with fewer k-points, on the structure relaxed from parallel spins. With the two compared states relaxed and with the full k-points, this state lies 93 meV per Os below parallel spins. The list leaves out further states, from −19.8 up.", "This order ends lower than in the list, after a relaxation that strains the crystal by up to 1.1% and shifts atoms by up to 0.58 Å.", "This order's structure is far from that of the state with which it's compared, and no relaxation from it ended with parallel spins, so their difference needn't be a coupling of the spins.", "Without a U, the gap in r²SCAN of a compound with moments on an open d shell can be several times too narrow."]}}